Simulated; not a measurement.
{"material": "amorphous SiO₂/largely crystalline HfO₂ with an oxide layer of 75% V and 25% Ge", "family": "dipole layers between amorphous silica and largely crystalline hafnia", "design": {"dopant": "Ge", "codopant": "V", "share": 75}, "added_cations_1e14_per_cm2": {"Ge": 1.81, "V": 5.44}, "method": "Learned potentials made this structure. NEP89 quenched the two films, and PET-MAD relaxed them, and then, with every mass set to 25 u, melted the middle of the stack at 5000 K, held it at 3200 K for 4.5 ps, cooled it to 1400 K in 9 ps and then to 100 K, and relaxed it. r²SCAN at 500 eV (PAW, Γ point, dipole correction) then relaxed it for up to 12 steps, towards 0.12 eV/Å. Atoms tagged 0 stayed where the potentials put them, and those tagged 2 moved as one body. The undoped stacks' and crystalline oxides' values were calculated beforehand in the DFT code, with the same PAW files. A threshold shift is the vacuum step of a blank, which is the same stack with a layer of HfO₂, less this stack's.", "check_against_measurements": "This method missed its check: for six elements, differences between mean shifts were 0.32 V off, where 0.25 was allowed and predicting no change gives 0.44. That supports a large change's direction, and not its size. The other quantities are unchecked. No measured shift was compared for Ge. No measured shift was compared for V.", "limits": "There is no silicon channel, gate metal or fixed charge, and the layer was put at the interface by hand. The potentials have no explicit long-range electrostatics. PET-MAD's energies favour large dipoles more than r²SCAN's do, so it probably exaggerates differences between layers. The slab's free faces can set its gap. The melt's height is fixed by an assumed volume for each oxide, which the added thickness mostly repeats.", "note": "This is one small glass. Its step scatters from glass to glass by 0.6 to 1.2 V, depending on the layer, so only the mean of many is a prediction. A state's shares are as the DFT code divides it among the atoms, and another division would give other shares.", "zero_of_the_shifts": "The blank only adds HfO₂ to HfO₂, which should shift nothing, yet its vacuum step lies 0.26 ± 0.05 V from that of the stack with no layer, for an unknown cause. So the zero of these shifts is unsure by about that much, and those from the blank were mostly more negative than the measured ones.", "threshold_shift_of_all_cells_V": {"mean": -0.283, "standard_error": 0.065, "cells": 126, "mean_from_the_stack_with_no_layer": -0.012}, "r2SCAN": {"vacuum_step_hafnia_less_silica_eV": -2.306, "slab_gap_eV": 1.806, "highest_filled_state_shares": {"O": 0.94, "Si": 0.0, "Hf": 0.05, "V": 0.0, "Ge": 0.0}, "lowest_empty_state_shares": {"O": 0.24, "Si": 0.0, "Hf": 0.02, "V": 0.73, "Ge": 0.0}, "threshold_shift_V": 0.714, "largest_force_left_eV_per_angstrom": 0.087, "dopants": {"Ge": {"effective_coordination_number": 3.96, "oxygen_bond_angstrom": 1.753, "share_of_its_oxygens_on_Si": 0.0, "share_of_its_oxygens_on_Hf": 0.62}, "V": {"effective_coordination_number": 3.96, "oxygen_bond_angstrom": 1.737, "share_of_its_oxygens_on_Si": 0.04, "share_of_its_oxygens_on_Hf": 0.61}}, "Si_O_Si_bridges": 47, "oxygens_on_one_Si": 2, "O_O_bonds": 0}, "structure_from_the_learned_potentials": {"cell_angstrom": [10.5, 10.5, 30.0], "elements": "O O O Si O Si O Si O O O Si Si O Si O Si O O Si O O O Si Si O O O Si Si O Si O Si O Si O Si O Si O O Si O Si O O O O Si O O O O O O O O O O Si O Si O Si O O O O O Si O O O O O Hf O Hf Hf Hf Hf O O O O Hf O O Hf O O Hf O O Hf O O Hf O O O Hf O O O O Hf O Hf Hf O O O Hf O Hf O Hf O Hf O O Hf O O O O O O O O O O Hf Hf O Hf O Hf O O Hf O V Ge V O Ge O V O O O O O O O O O O O O O O O V O O V V", "tags": "000101100101110000010110110111000110101010011011010010101100001101010001111121112211212122222212221121112121221222111212111222212112112122122112111111111111111111111111111", "positions_angstrom": [[5.747, 2.725, 7.731], [1.735, 3.892, 5.762], [0.318, 4.396, 7.909], [6.334, 2.994, 9.197], [6.294, 5.914, 7.591], [4.832, 3.618, 11.666], [1.255, 4.003, 10.506], [0.259, 4.372, 6.282], [9.318, 0.576, 5.501], [7.784, 5.586, 12.202], [5.131, 6.697, 5.495], [9.725, 8.686, 11.297], [0.538, 5.003, 9.426], [0.724, 1.944, 12.087], [8.843, 1.992, 6.161], [10.344, 5.91, 5.878], [7.461, 5.685, 8.693], [9.013, 8.357, 6.141], [1.593, 8.544, 7.865], [6.65, 9.025, 11.112], [6.5, 4.325, 5.54], [5.679, 9.028, 9.818], [10.063, 10.012, 12.194], [5.953, 2.95, 6.142], [1.594, 7.95, 9.362], [6.196, 7.755, 12.043], [3.918, 0.04, 8.728], [9.637, 5.448, 10.172], [9.332, 5.746, 11.756], [4.256, 8.962, 9.077], [9.634, 3.344, 5.671], [9.035, 6.769, 6.343], [1.346, 0.962, 8.533], [1.668, 3.281, 11.929], [5.203, 5.224, 11.889], [6.416, 5.857, 5.962], [0.356, 8.605, 10.148], [2.049, 9.017, 6.382], [6.96, 1.72, 9.986], [10.226, 0.905, 8.564], [6.855, 6.41, 9.993], [4.352, 7.884, 7.834], [3.193, 3.701, 6.49], [1.458, 6.337, 9.31], [6.435, 6.215, 11.557], [0.735, 9.336, 5.525], [3.03, 8.39, 10.004], [5.089, 3.546, 10.044], [9.304, 1.963, 7.73], [6.975, 1.48, 11.608], [8.743, 6.346, 7.915], [9.842, 10.011, 7.837], [10.101, 4.584, 12.545], [4.4, 3.028, 5.577], [8.223, 8.859, 10.692], [3.531, 5.275, 6.971], [5.945, 2.551, 12.255], [8.598, 4.283, 17.2], [7.236, 1.981, 5.826], [2.794, 10.474, 6.49], [9.833, 9.723, 6.237], [7.792, 6.409, 5.387], [9.924, 1.057, 11.677], [8.504, 1.683, 12.195], [3.943, 6.858, 6.598], [9.787, 1.013, 10.08], [7.516, 4.09, 9.01], [9.804, 7.274, 12.1], [2.828, 7.73, 5.784], [3.059, 2.506, 7.613], [2.815, 0.906, 7.842], [6.516, 10.444, 11.892], [3.974, 9.74, 19.344], [3.806, 4.934, 18.825], [1.868, 0.153, 20.256], [10.352, 2.353, 18.65], [0.39, 5.582, 24.182], [8.701, 7.446, 16.928], [9.179, 4.012, 19.161], [0.548, 1.606, 20.524], [2.142, 8.247, 23.078], [7.389, 5.583, 24.182], [0.391, 5.181, 18.852], [3.147, 4.954, 15.89], [7.391, 6.835, 22.599], [5.858, 8.113, 17.436], [9.14, 8.246, 23.081], [5.72, 0.237, 20.769], [7.388, 4.111, 22.795], [5.637, 2.996, 23.084], [0.389, 9.362, 22.795], [9.138, 4.435, 24.61], [7.391, 0.331, 24.188], [7.388, 1.585, 22.607], [5.655, 7.974, 20.798], [0.39, 0.33, 24.189], [5.644, 9.684, 24.61], [2.14, 4.433, 24.612], [2.111, 5.286, 17.637], [2.217, 2.566, 20.967], [7.392, 9.364, 22.791], [0.597, 4.028, 16.194], [7.248, 6.578, 20.539], [4.342, 2.047, 18.816], [5.635, 1.627, 24.561], [6.887, 5.712, 18.588], [2.138, 6.875, 24.55], [0.41, 6.564, 20.492], [5.64, 6.878, 24.552], [3.888, 5.583, 24.18], [5.464, 3.871, 19.161], [3.886, 4.11, 22.792], [9.138, 9.682, 24.613], [9.141, 1.625, 24.561], [2.119, 9.034, 18.972], [2.816, 7.149, 18.659], [9.989, 4.214, 14.486], [2.137, 1.623, 24.563], [5.924, 9.314, 19.264], [5.637, 4.437, 24.606], [3.835, 1.095, 20.522], [8.06, 3.585, 14.762], [1.662, 3.79, 13.57], [2.138, 2.993, 23.087], [0.389, 6.834, 22.597], [3.89, 6.836, 22.597], [2.142, 9.681, 24.608], [5.57, 5.367, 20.661], [9.142, 6.876, 24.554], [9.499, 0.039, 20.601], [9.111, 8.01, 21.012], [0.389, 1.583, 22.605], [2.167, 8.02, 20.912], [10.338, 8.941, 15.368], [9.138, 2.995, 23.086], [3.641, 6.367, 20.446], [3.887, 1.584, 22.605], [5.642, 8.247, 23.078], [5.563, 2.707, 20.928], [3.892, 0.33, 24.188], [3.894, 9.363, 22.794], [9.216, 2.706, 20.921], [7.342, 1.493, 20.507], [0.39, 4.11, 22.795], [3.616, 1.322, 17.185], [0.781, 2.51, 17.103], [9.147, 9.246, 19.548], [2.026, 5.45, 20.913], [10.187, 7.285, 15.942], [0.065, 1.415, 15.943], [7.263, 4.234, 16.159], [9.86, 10.029, 17.962], [2.268, 3.028, 17.812], [3.277, 3.093, 11.755], [5.995, 3.509, 16.974], [9.005, 5.48, 20.539], [7.378, 3.004, 19.182], [0.186, 8.211, 19.206], [3.246, 2.125, 15.585], [8.16, 0.02, 15.934], [2.332, 0.22, 17.537], [4.472, 3.873, 13.909], [1.149, 6.851, 16.7], [4.902, 0.415, 16.91], [9.717, 6.083, 14.777], [7.674, 8.059, 19.141], [3.132, 3.692, 14.758], [6.727, 5.934, 15.945], [7.58, 10.491, 19.118], [7.074, 6.964, 17.326], [9.69, 10.34, 16.269]]}, "structure_after_r2SCAN": {"cell_angstrom": [10.5, 10.5, 30.0], "elements": "O O O Si O Si O Si O O O Si Si O Si O Si O O Si O O O Si Si O O O Si Si O Si O Si O Si O Si O Si O O Si O Si O O O O Si O O O O O O O O O O Si O Si O Si O O O O O Si O O O O O Hf O Hf Hf Hf Hf O O O O Hf O O Hf O O Hf O O Hf O O Hf O O O Hf O O O O Hf O Hf Hf O O O Hf O Hf O Hf O Hf O O Hf O O O O O O O O O O Hf Hf O Hf O Hf O O Hf O V Ge V O Ge O V O O O O O O O O O O O O O O O V O O V V", "tags": "000101100101110000010110110111000110101010011011010010101100001101010001111121112211212122222212221121112121221222111212111222212112112122122112111111111111111111111111111", "positions_angstrom": [[5.747, 2.725, 7.731], [1.735, 3.892, 5.762], [0.318, 4.396, 7.909], [6.334, 2.999, 9.186], [6.294, 5.914, 7.591], [4.836, 3.645, 11.611], [1.274, 4.029, 10.53], [0.259, 4.372, 6.282], [9.318, 0.576, 5.501], [7.808, 5.594, 12.213], [5.131, 6.697, 5.495], [9.723, 8.736, 11.286], [0.54, 5.007, 9.428], [0.7, 2.018, 12.14], [8.843, 1.992, 6.161], [10.344, 5.91, 5.878], [7.461, 5.685, 8.693], [9.013, 8.357, 6.141], [1.593, 8.544, 7.865], [6.646, 9.042, 11.112], [6.5, 4.325, 5.54], [5.671, 9.027, 9.826], [10.062, 10.058, 12.193], [5.953, 2.95, 6.142], [1.589, 7.964, 9.364], [6.222, 7.763, 12.048], [3.918, 0.04, 8.728], [9.637, 5.435, 10.185], [9.351, 5.785, 11.76], [4.252, 8.962, 9.073], [9.634, 3.344, 5.671], [9.035, 6.769, 6.343], [1.346, 0.962, 8.533], [1.66, 3.351, 11.986], [5.226, 5.226, 11.889], [6.416, 5.857, 5.962], [0.361, 8.646, 10.146], [2.049, 9.017, 6.382], [6.937, 1.726, 9.987], [10.226, 0.905, 8.564], [6.872, 6.409, 10.0], [4.352, 7.884, 7.834], [3.193, 3.701, 6.49], [1.439, 6.354, 9.318], [6.462, 6.224, 11.565], [0.735, 9.336, 5.525], [3.028, 8.389, 10.004], [5.067, 3.56, 10.004], [9.304, 1.963, 7.73], [6.955, 1.492, 11.607], [8.743, 6.346, 7.915], [9.842, 10.011, 7.837], [10.169, 4.687, 12.598], [4.4, 3.028, 5.577], [8.22, 8.908, 10.686], [3.531, 5.275, 6.971], [5.91, 2.567, 12.24], [8.676, 4.477, 17.335], [7.236, 1.981, 5.826], [2.794, 10.474, 6.49], [9.833, 9.723, 6.237], [7.792, 6.409, 5.387], [9.918, 1.107, 11.686], [8.481, 1.711, 12.186], [3.943, 6.858, 6.598], [9.811, 1.053, 10.088], [7.516, 4.09, 9.01], [9.792, 7.321, 12.083], [2.828, 7.73, 5.784], [3.059, 2.506, 7.613], [2.815, 0.906, 7.842], [6.495, 10.458, 11.898], [4.01, 9.888, 19.491], [3.875, 5.081, 18.935], [1.886, 0.296, 20.343], [10.409, 2.512, 18.76], [0.44, 5.73, 24.285], [8.802, 7.57, 17.036], [9.251, 4.178, 19.287], [0.6, 1.751, 20.631], [2.192, 8.394, 23.18], [7.439, 5.73, 24.285], [0.487, 5.31, 18.986], [3.185, 5.055, 15.984], [7.441, 6.983, 22.701], [5.953, 8.282, 17.505], [9.19, 8.394, 23.183], [5.789, 0.391, 20.848], [7.438, 4.259, 22.897], [5.687, 3.143, 23.187], [0.439, 9.509, 22.897], [9.188, 4.582, 24.712], [7.441, 0.478, 24.291], [7.438, 1.732, 22.709], [5.7, 8.128, 20.87], [0.44, 0.477, 24.291], [5.694, 9.831, 24.712], [2.19, 4.58, 24.714], [2.191, 5.432, 17.741], [2.263, 2.704, 21.071], [7.442, 9.511, 22.894], [0.65, 4.189, 16.308], [7.292, 6.74, 20.633], [4.391, 2.196, 18.928], [5.685, 1.775, 24.663], [6.937, 5.907, 18.675], [2.188, 7.023, 24.652], [0.499, 6.712, 20.602], [5.69, 7.026, 24.654], [3.938, 5.73, 24.283], [5.52, 4.0, 19.262], [3.936, 4.257, 22.894], [9.188, 9.829, 24.715], [9.191, 1.773, 24.663], [2.164, 9.185, 19.055], [2.88, 7.297, 18.781], [10.108, 4.372, 14.553], [2.187, 1.77, 24.665], [5.961, 9.487, 19.32], [5.687, 4.585, 24.709], [3.887, 1.24, 20.626], [8.197, 3.727, 14.899], [1.701, 3.844, 13.654], [2.188, 3.14, 23.19], [0.439, 6.982, 22.699], [3.94, 6.983, 22.699], [2.192, 9.828, 24.71], [5.653, 5.507, 20.765], [9.192, 7.024, 24.657], [9.478, 0.228, 20.726], [9.155, 8.193, 21.115], [0.439, 1.73, 22.708], [2.218, 8.165, 21.019], [10.446, 9.104, 15.513], [9.188, 3.142, 23.188], [3.717, 6.518, 20.556], [3.937, 1.731, 22.707], [5.692, 8.394, 23.18], [5.612, 2.849, 21.032], [3.942, 0.478, 24.29], [3.944, 9.51, 22.896], [9.278, 2.879, 21.037], [7.416, 1.636, 20.604], [0.44, 4.257, 22.897], [3.661, 1.448, 17.287], [0.824, 2.676, 17.212], [9.18, 9.411, 19.66], [2.108, 5.606, 21.043], [10.286, 7.436, 16.044], [0.109, 1.569, 16.061], [7.366, 4.382, 16.272], [9.951, 10.188, 18.107], [2.337, 3.137, 17.904], [3.284, 3.179, 11.832], [6.092, 3.658, 17.083], [9.058, 5.664, 20.634], [7.447, 3.167, 19.302], [0.234, 8.37, 19.337], [3.311, 2.216, 15.687], [8.242, 0.134, 16.065], [2.39, 0.318, 17.62], [4.549, 3.978, 14.072], [1.228, 7.017, 16.852], [4.972, 0.542, 17.108], [9.874, 6.248, 14.841], [7.737, 8.246, 19.237], [3.187, 3.785, 14.854], [6.816, 6.079, 16.028], [7.632, 10.658, 19.188], [7.154, 7.117, 17.396], [9.773, 10.491, 16.404]]}, "run_times": ["melt and quench of 2 cells with the learned potential PET-MAD, 64 runs (171 atoms): 2,425 to 5,981 s each on 4 vCPUs (AMD EPYC, Intel Xeon).", "r²SCAN relaxation, 128 runs (171 atoms): 120 to 1,253 s each on 16 vCPUs (AMD EPYC, Intel Xeon).", "HSE06 single point, 4 runs (171 atoms): 640 to 1,909 s each on 16 vCPUs (AMD EPYC, Intel Xeon)."]}